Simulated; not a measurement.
{"formula": "SrCN2", "space_group": "Pnma", "property": "large polarons", "method": {"name": "r²SCAN, by Fröhlich's model and Feynman's solution of it, from the band masses, the Born charges and the vibrations at Γ", "program": "dft", "known_error": "In our tests on six simple semiconductors and halides, the electrons' coupling lay within 20% of the value that follows from measurements in five (listed by Devreese, arXiv:cond-mat/0004497) and was half of it in CuCl (whose measured phonon we took from memory), and holes, edges of d or f bands and compounds of Pb, Bi or Po weren't tested."}, "notes": ["Masses are in electron masses, at the polar phonons' energy from each band edge, and α is the Fröhlich coupling. The model leaves out short-range forces, which can trap a carrier whatever its α.", "Here k is in the reciprocal vectors of the cell that is given.", "The remaining notes are on the crystal's structure and ground state.", "The gap in r²SCAN is typically 20 to 30% too narrow, by our tests."], "caution": "Some of these results are doubtful; see the notes after them.", "values": {"electron_frohlich_coupling": 2.82, "electron_polaron_binding_meV": 137, "electron_polaron_mass_m_e": 1.2, "hole_frohlich_coupling": 4.63, "hole_polaron_binding_meV": 229, "hole_polaron_mass_m_e": null, "mean_longitudinal_polar_phonon_meV": 47}, "structure": {"cell": {"a": 12.448, "b": 3.966, "c": 5.401}, "sites": [["Sr", "4c", 0.1308, 0.25, 0.1131], ["C", "4c", 0.377, 0.25, 0.1143], ["N", "4c", 0.3274, 0.25, 0.9168], ["N", "4c", 0.4234, 0.25, 0.3151]], "relaxed_in": "r²SCAN", "starting_structure": "a calculated one from the Materials Project"}, "ground_state": {"method": "r²SCAN", "program": "dft", "energy_above_hull_meV_per_atom": 0, "magnetic_order": "none"}, "notes_on_the_results": {"notes": ["ε∞ is 3.04 and ε₀ is 7.38, and 1/ε∞ − 1/ε₀, as a mean over directions, is 0.195. The longitudinal polar modes that screen most lie between 38 and 84 meV.", "Electrons, at Γ: the conductivity mass is 0.65, and α uses ⟨√m⟩² = 0.66. Summed over the polar modes, α is 2.82, and with a mean phonon of 47 meV the length √(ħ/2mω) is 11.1 Å. The polaron is bound by 137 meV, and its mass is 1.2.", "Holes, at the zone-boundary point k = (0, 0, 0.5): the conductivity mass is 1.4, and α uses ⟨√m⟩² = 1.7, over 2 bands. Summed over the polar modes, α is 4.63, and with a mean phonon of 46 meV the length √(ħ/2mω) is 6.9 Å. The polaron is bound by 229 meV, and its mass is 9.6. With the band's anisotropy, the coupling is taken to add to the polaron's mass as α = 5.98 would in a round band. The bands' mixing, which is left out, would make the polaron heavier. By direction and band, the masses run from about 0.62 to 9.1 or more, so one mass stands for them only roughly. The polaron's mass counts as no value, since at so strong a coupling it rises steeply with any error in α, and the carrier may trap itself."]}, "run_times": {"this_property": ["r²SCAN DFPT Γ-point phonons, permittivity and Born charges with their ground state (16 atoms, 40 k-points, further k-points of its own for the field's response): 26 s on 16 vCPUs (AMD EPYC).", "r²SCAN single point with band energies, 2 runs (16 atoms, 40 k-points, bands at 56 k-points): 9 to 10 s each on 16 vCPUs (AMD EPYC).", "r²SCAN single point with band energies, 3 runs (16 atoms, 40 k-points): from 6 s to 9 s (both of those: bands at 10 k-points) on 4 vCPUs (AMD EPYC), summing to 24 s.", "Together these used 14 vCPU-minutes."]}}